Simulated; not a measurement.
{"formula": "HfNbRu2", "space_group": "P4/mmm", "property": "plasma frequency and Fermi velocity", "method": {"name": "r²SCAN", "program": "The DFT code and BoltzTraP2 26.3.1", "known_error": "In our tests on 28 metals, its plasma frequencies missed the measured ones by 13% in the median and were mostly too high, most of all in the magnets Fe and FeSn, at 1.7 and 2.6 times the measured."}, "notes": ["BoltzTraP2 interpolated the bands from 696 irreducible k-points. The sums over the Fermi surface are at 300 K, without spin–orbit coupling. The plasma frequency is Drude's, unscreened. All electrons are taken to have one mean free path λ, which isn't calculated. Correlations that make electrons heavier are left out.", "These are the figures of the magnetic order that is given, and can change much with that order."], "caution": "The crystal's structure or ground state is in some doubt; see the notes after the results.", "values": {"plasma_frequency_eV": 5.09, "rms_fermi_velocity_1e5_m_per_s": 4.4, "resistivity_times_mean_free_path_1e-16_ohm_m2": 9.54, "lowest_plasma_frequency_eV": 4.9, "highest_plasma_frequency_eV": 5.46, "resistivity_times_mean_free_path_along_best_axis_1e-16_ohm_m2": 8.62, "resistivity_times_mean_free_path_along_worst_axis_1e-16_ohm_m2": 10.1, "spin_polarisation_of_current_percent": 6}, "structure": {"cell": {"a": 4.535, "c": 3.167}, "sites": [["Hf", "1a", 0, 0, 0], ["Nb", "1c", 0.5, 0.5, 0], ["Ru", "2e", 0, 0.5, 0.5]], "relaxed_in": "r²SCAN", "starting_structure": "a calculated one from the Alexandria database"}, "ground_state": {"method": "r²SCAN", "program": "dft", "energy_above_hull_meV_per_atom": 66, "magnetic_order": "ferromagnetic", "kind_of_order_is_decided_in_this_method": false}, "notes_on_the_results": {"notes": ["The plasma frequency is 4.90 eV in the ab plane and 5.46 along c, with a root mean square of 5.09.", "The resistivity times λ is 10.1 × 10⁻¹⁶ Ω m² in the ab plane and 8.62 along c, with a harmonic mean of 9.54.", "The mean plasma frequency is 3.71 eV for the majority spin and 3.48 eV for the minority spin, which add in squares. In these sums the two spins have 0.57 and 0.26 states per eV and atom, with root-mean-square velocities of 3.87 and 5.41 × 10⁵ m/s. With one relaxation time, the current's spin polarisation is 6%, in favour of the majority spin.", "The remaining notes are on the crystal's structure and ground state.", "The magnetic order is undecided, since the lowest states are too close to rank with confidence. DFT often gives a metal weak moments that the real one lacks, so this one's may not be real."]}, "run_times": {"this_property": ["r²SCAN single point with band energies, 5 runs (4 atoms, 3,328 k-points, spin-polarised): from 14 s (bands at 320 k-points) to 27 s (bands at 696 k-points) on 16 vCPUs, summing to 92 s.", "BoltzTraP2, band interpolation and Boltzmann transport, 3 runs (4 atoms, 18 bands): from 15 s (288 irreducible k-points) to 25 s (117 irreducible k-points) on 4 vCPUs (AMD EPYC), summing to 62 s.", "Together these used 29 vCPU-minutes."]}}